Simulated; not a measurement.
{"formula": "LiMgVO4", "space_group": "Cmcm", "property": "the electronic and static permittivities, Born charges and optical vibrations at Γ", "method": {"name": "the dielectric response, starting from the crystal as relaxed in B3LYP", "program": "our DFT code", "run_in": "B3LYP", "as_run": ["Our DFT code calculated the response to a field and the vibrations at Γ by perturbation theory in B3LYP, for the relaxed crystal. The force constants come from a coarser k-mesh than usual, and are corrected by the change that r²SCAN shows between the two."], "by_quantity": ["birefringence: B3LYP, of the electrons alone, at long wavelengths; in size", "refractive index: B3LYP, of the electrons alone, at long wavelengths"], "in_general": "Perturbation theory gives the electronic permittivity and, except in most magnets, the Born charges. Where it can't take the ground state's functional, another stands in. Harmonic vibrations give the ions' part. Against measurements, r²SCAN's electronic permittivity was typically 5% off (HSE06's 2%), at worst 31% high or 66% low, and the top frequency 3%. Across 120 crystals, r²SCAN's static permittivity was typically 4% off below 20, and 21% above. Our DFT code gives the electrons' response and force constants. A repeat uses VASP. Our own scripts take slopes where runs give only forces or Berry phases, impose symmetry and sum rules, find the modes, and apply Gonze and Lee's formulas."}, "notes": ["Our DFT code calculated the response to a field and the vibrations at Γ by perturbation theory in B3LYP, for the relaxed crystal. The force constants come from a coarser k-mesh than usual, and are corrected by the change that r²SCAN shows between the two."], "values": {"electronic_permittivity": 3.26, "static_permittivity": 9.4, "refractive_index": 1.804, "birefringence": 0.022, "lowest_optical_vibration_at_Γ_in_cm⁻¹": 122, "highest_vibration_at_Γ_without_the_longitudinal_shift_in_cm⁻¹": 923, "highest_vibration_at_Γ_with_the_longitudinal_shift_in_cm⁻¹": 991}, "structure": {"cell": {"a": 5.673, "b": 8.624, "c": 6.242}, "sites": [["Li", "4c", 0, 0.3382, 0.25], ["Mg", "4a", 0, 0, 0], ["V", "4c", 0, 0.6457, 0.25], ["O", "8f", 0, 0.2417, 0.5311], ["O", "8g", 0.2435, 0.5213, 0.25]], "relaxed_in": "B3LYP", "starting_structure": "a measured one from the Crystallography Open Database"}, "notes_on_the_results": {"notes": ["Electronic permittivity ε∞, with the ions held: 3.22 along a, 3.30 along b and 3.25 along c, with a mean of 3.26. Well below the gap and above the vibrations, the mean gives a refractive index of 1.804, and the birefringence is 0.022.", "Born charges in e, as means over directions: Li +1.09 (principal values +0.85, +1.10 and +1.32), Mg +2.51 (principal values +2.09, +2.58 and +2.86), V +3.46, O1 −1.69 (principal values −3.02, −1.10 and −0.94), O2 −1.84 (principal values −3.15, −1.20 and −1.17).", "Static permittivity, with the ions free and the cell held: 12.1 along a, 8.61 along b and 7.60 along c, with a mean of 9.43. Of the 6.18 that the ions add to the mean, 1.16 comes from the vibration at 201 cm⁻¹ (kinetic energy 83% Li and 15% O), 1.06 from that at 294 cm⁻¹ (67% Mg and 25% O) and 1.05 from that at 314 cm⁻¹ (75% Mg and 17% O). The polar vibrations' mean frequency, weighted by what each adds and taken over inverse squares, is 284 cm⁻¹.", "Optical vibrations at Γ, without the longitudinal shift, run from 122 to 923 cm⁻¹, and number 39. The lowest one's kinetic energy is 46% O, 43% V and 10% Li, and the highest one's 86% O and 13% V. With the field that a long polar wave brings, the highest frequency in any direction is 991 cm⁻¹, and that vibration's kinetic energy is 74% O and 24% V."]}, "run_times": {"this_calculation": ["Our DFT code, B3LYP DFPT Γ-point phonons with their ground state (14 atoms, 36 k-points): 8.7 min on 16 vCPUs (AMD EPYC).", "Our DFT code, r²SCAN DFPT Γ-point phonons with their ground state, 2 runs (14 atoms): 11 s (36 k-points) and 18 s (60 k-points) on 16 vCPUs (AMD EPYC).", "Our DFT code, B3LYP single point (14 atoms, 16 k-points): 12 s on 16 vCPUs (AMD EPYC).", "Our DFT code, B3LYP DFPT permittivity and Born charges with their ground state (14 atoms, 16 k-points): 84 s on 16 vCPUs (AMD EPYC).", "Together these used 2.9 vCPU-hours."]}}